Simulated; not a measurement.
{"series": "Crystals of M(C3H9As)Cl3 (C3H9As is C[As](C)C)", "what_changes": "the metal M, or the crystal's form", "about": "These values are gathered from the members' own records, and the series may have further members that aren't given here. A pair of members is compared in the methods that have both. The methods disagree on it if two put it in opposite orders, each by more than any stated margin, and it's otherwise too close to tell if one is within that margin. Signs are counted likewise. A percentage is null where the mean size is within the margin. Agreement between methods doesn't show that they're right.", "quantities": [{"quantity": "the static energy of sublimation, in kJ/mol", "methods_and_checks": ["Plane-wave PAW DFT in VASP 6.6.1, at 520 eV, without spin–orbit coupling. rev-vdW-DF2 relaxed the crystal, with its cell and in its starting symmetry unless a mode at Γ proved clearly unstable, and the free molecule. r²SCAN-D4, r²SCAN+rVV10 and, in all but the dearest crystals, PBE0-D4 are single points on those structures. The compound is taken to stay this crystal and to evaporate whole: melting, other crystal forms, the loss of a ligand and decomposition weren't calculated, so a value doesn't show that it can be sublimed. In a check against measurements, rev-vdW-DF2 met our marks for enthalpies and temperatures, but missed our mark for changes between like compounds. They're mostly halides, carbonyls, cyclopentadienyls and β-diketonates, with no amide or alkoxide. Some vibrations, single points and gases' shapes were redone after its first scores. On 69 measured crystals the enthalpy's mean error was 13% in rev-vdW-DF2, 13% in r²SCAN-D4, 19% in r²SCAN+rVV10 and 11% in PBE0-D4, with biases of +8%, +3%, +17% and +3%. Part of that is the measurements', as two of one compound differ by 13% on average, in the 39 that have several. In rev-vdW-DF2 the change between 92 like pairs was off by 14 kJ/mol (81% of its mean size), with the right sign in 40 of the 53 changes of 10 kJ/mol or more. On 29, the kelvins at which a measured pressure is reached were off by 8%, 12%, 8% and 12%, in that order of methods, and the pressures by a mean 1.0, 1.6, 1.0 and 1.7 powers of ten. For the 16 metal-organics, hypothetical packings included, log10 of the calculated pressure over the measured one averaged +1.2, +1.9, +0.1 and +2.4, and 9 M(acac)3's entropies of sublimation were 12 to 20% too high, which r²SCAN+rVV10's high enthalpies offset. Hypothetical packings were off by 24% in 25 enthalpies and 15% in 6 temperatures, in rev-vdW-DF2. The worst temperature, ZrBr4's, was off by -44%."], "members": [{"member": "Al(C3H9As)Cl3 in P2_1/m, hypothetical, packed as its analogue in COD 4339914", "rev-vdW-DF2": 107.1, "r²SCAN-D4": 98.5, "r²SCAN+rVV10": 106.9, "PBE0-D4": 106.2}, {"member": "Ga(C3H9As)Cl3 in P2_1/m, COD 4339914", "rev-vdW-DF2": 118.1, "r²SCAN-D4": 113.6, "r²SCAN+rVV10": 120.8, "PBE0-D4": 123.2}], "agreement": {"margin": 2.0, "all methods": {"on_each_member's_sign": {"agree": 2, "disagree": 0}, "on_each_pair's_order": {"agree": 1, "disagree": 0}}, "r²SCAN-D4 against rev-vdW-DF2": {"on_each_member's_sign": {"agree": 2, "disagree": 0}, "on_each_pair's_order": {"agree": 1, "disagree": 0}, "mean_difference": -6.55, "mean_absolute_difference_as_percent_of_the_mean_size": 5.8, "mean_absolute_difference_in_changes_between_members_as_percent_of_their_mean_size": 37.3}, "r²SCAN+rVV10 against rev-vdW-DF2": {"on_each_member's_sign": {"agree": 2, "disagree": 0}, "on_each_pair's_order": {"agree": 1, "disagree": 0}, "mean_difference": 1.25, "mean_absolute_difference_as_percent_of_the_mean_size": 1.3, "mean_absolute_difference_in_changes_between_members_as_percent_of_their_mean_size": 26.4}, "PBE0-D4 against rev-vdW-DF2": {"on_each_member's_sign": {"agree": 2, "disagree": 0}, "on_each_pair's_order": {"agree": 1, "disagree": 0}, "mean_difference": 2.1, "mean_absolute_difference_as_percent_of_the_mean_size": 2.7, "mean_absolute_difference_in_changes_between_members_as_percent_of_their_mean_size": 54.5}}}, {"quantity": "the temperature at which the crystal's vapour pressure is 133 Pa, in K", "methods_and_checks": ["Plane-wave PAW DFT in VASP 6.6.1, at 520 eV, without spin–orbit coupling. rev-vdW-DF2 relaxed the crystal, with its cell and in its starting symmetry unless a mode at Γ proved clearly unstable, and the free molecule. r²SCAN-D4, r²SCAN+rVV10 and, in all but the dearest crystals, PBE0-D4 are single points on those structures. The compound is taken to stay this crystal and to evaporate whole: melting, other crystal forms, the loss of a ligand and decomposition weren't calculated, so a value doesn't show that it can be sublimed. Every method shares rev-vdW-DF2's harmonic vibrations. The crystal has no thermal expansion or disorder, which overstates the entropy of sublimation and the pressure. The gas is ideal, with one conformer and any mirror image. Above its melting point the real pressure is the liquid's, which is lower. In a check against measurements, rev-vdW-DF2 met our marks for enthalpies and temperatures, but missed our mark for changes between like compounds. They're mostly halides, carbonyls, cyclopentadienyls and β-diketonates, with no amide or alkoxide. Some vibrations, single points and gases' shapes were redone after its first scores. On 69 measured crystals the enthalpy's mean error was 13% in rev-vdW-DF2, 13% in r²SCAN-D4, 19% in r²SCAN+rVV10 and 11% in PBE0-D4, with biases of +8%, +3%, +17% and +3%. Part of that is the measurements', as two of one compound differ by 13% on average, in the 39 that have several. In rev-vdW-DF2 the change between 92 like pairs was off by 14 kJ/mol (81% of its mean size), with the right sign in 40 of the 53 changes of 10 kJ/mol or more. On 29, the kelvins at which a measured pressure is reached were off by 8%, 12%, 8% and 12%, in that order of methods, and the pressures by a mean 1.0, 1.6, 1.0 and 1.7 powers of ten. For the 16 metal-organics, hypothetical packings included, log10 of the calculated pressure over the measured one averaged +1.2, +1.9, +0.1 and +2.4, and 9 M(acac)3's entropies of sublimation were 12 to 20% too high, which r²SCAN+rVV10's high enthalpies offset. Hypothetical packings were off by 24% in 25 enthalpies and 15% in 6 temperatures, in rev-vdW-DF2. The worst temperature, ZrBr4's, was off by -44%."], "members": [{"member": "Al(C3H9As)Cl3 in P2_1/m, hypothetical, packed as its analogue in COD 4339914", "rev-vdW-DF2": 383.0, "r²SCAN-D4": 350.0, "r²SCAN+rVV10": 382.0, "PBE0-D4": 379.0}, {"member": "Ga(C3H9As)Cl3 in P2_1/m, COD 4339914", "rev-vdW-DF2": 415.0, "r²SCAN-D4": 398.0, "r²SCAN+rVV10": 425.0, "PBE0-D4": 434.0}], "agreement": {"margin": 5.0, "all methods": {"on_each_member's_sign": {"agree": 2, "disagree": 0}, "on_each_pair's_order": {"agree": 1, "disagree": 0}}, "r²SCAN-D4 against rev-vdW-DF2": {"on_each_member's_sign": {"agree": 2, "disagree": 0}, "on_each_pair's_order": {"agree": 1, "disagree": 0}, "mean_difference": -25.0, "mean_absolute_difference_as_percent_of_the_mean_size": 6.3, "mean_absolute_difference_in_changes_between_members_as_percent_of_their_mean_size": 50.0}, "r²SCAN+rVV10 against rev-vdW-DF2": {"on_each_member's_sign": {"agree": 2, "disagree": 0}, "on_each_pair's_order": {"agree": 1, "disagree": 0}, "mean_difference": 4.5, "mean_absolute_difference_as_percent_of_the_mean_size": 1.4, "mean_absolute_difference_in_changes_between_members_as_percent_of_their_mean_size": 34.4}, "PBE0-D4 against rev-vdW-DF2": {"on_each_member's_sign": {"agree": 2, "disagree": 0}, "on_each_pair's_order": {"agree": 1, "disagree": 0}, "mean_difference": 7.5, "mean_absolute_difference_as_percent_of_the_mean_size": 2.9, "mean_absolute_difference_in_changes_between_members_as_percent_of_their_mean_size": 71.9}}}]}